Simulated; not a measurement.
{"property": "XPS core-level shifts at a defect", "host": "In₀.₅Ga₀.₅As, with In and Ga in alternate (001) planes (the real alloy is mostly random)", "formula": "InGaAs2", "space_group": "P-4m2", "defect": "Pd on a site of Ga", "symbol": "Pd_Ga(-1)", "charge": -1, "series": ["Core-level shifts of the host's atoms around a guest on a site of Ga in In₀.₅Ga₀.₅As, with In and Ga in alternate (001) planes (the real alloy is mostly random)"], "method": "Every value is calculated by DFT, and not measured, in the plane-wave PAW program VASP 6.6.1. The cell has 216 sites, on a lattice from r²SCAN in our DFT code, with one mean-value k-point, a cutoff of 410 eV, a finer grid for the density than usual and the PAW files As_GW, Ga_GW, In and Pd. The Ga that gets a hole has Ga_d_GW instead, whose d shell is in the valence, both with the hole and without, but not in the relaxation or the table of atoms. The start is the lowest state of this charge in an earlier search of many sites, shapes and spins, in r²SCAN and HSE06. Its relaxation is in the meta-GGA r²SCAN, as a closed shell. That state's bonds, charges and core levels are used to choose at most three atoms, within 5.5 Å of the defect. On that structure, r²SCAN, the screened hybrid HSE06 and the GGA PBEsol give each one's binding energy as the difference of two total energies (ΔSCF), without and with a whole core hole. Its electron leaves the cell, the valence electrons relax, and the atoms and the other core electrons are held. The hole has no spin, and there is no spin–orbit coupling. Such an energy holds a constant of the PAW file, so only its shift is given, from a reference in the same supercell. Our own code aligns each cell with the perfect one by its far atoms' core levels, and takes out the potential of a charged defect's images, as Kumagai and Oba's point charges (Phys. Rev. B 89, 195205) in the crystal's calculated static permittivity. Bader charges are from critic2, with the smooth valence density summed in the whole density's basins, so they can differ from all-electron ones. The warm-ups start from neutral atoms' density, which in a charged cell draws a harmless warning from VASP's mixer (BRMIX).", "definitions": "A positive shift is to a higher binding energy. It's that between two peaks of one sample, with one Fermi level, in the limit of few defects. A defect that moves the Fermi level also moves all the peaks together, which isn't counted. A charged defect's own potential is counted, with no screening by free carriers or by a nearby defect of the other sign. The initial-state part is from the Kohn–Sham core level in the ground state, and the screening part is the rest, which is negative where the electrons screen the hole better than at the reference. The final state is the one that an SCF with a closed shell reached, and there are no satellites, widths or intensities. Few atoms lie beside a dilute defect, so a shift doesn't show that its peak could be seen. A small v is a vacancy.", "lab_check": "This method missed its lab check, whose mark was a mean miss of 25%. On 36 shifts of a host's atom with one or two known bonds changed, r²SCAN's mean miss was 0.63 eV, or 56% of the measured shifts' mean size (59% in HSE06 and 52% in PBEsol). Of the 34 that were measured at 0.3 eV or more, it gave 33 the right sign and 1 almost no shift, but it gave the smaller shift of Si–H in silicon the wrong sign. All are lines of O, C, Si, Ge or As, so no metal's line was checked, and none was measured at a lone defect in a bulk crystal. They are of the same bond at a surface, at an interface or in a film, where its strain, screening and charge differ. Our shift was too large in 13 of the 14 where our defect was charged (mostly O–H), and too small in 15 of the 22 where it was neutral. On 6 shifts between two forms of a guest, mostly in heavily doped or implanted samples, r²SCAN's mean miss was 2.55 eV (89%), with every sign right. Most of that miss is from two shifts in SiO₂ between forms of opposite charge, which it made about 2.5 times too large.", "known_error": "In our tests in r²SCAN, a cell about twice as large moved 35 shifts at 16 charged defects by a mean 0.02 eV (1.5% of their mean size) and at most 0.08, and 12 shifts at 6 neutral ones by a mean 0.04 eV (6%) and at most 0.15, at a deep defect in silicon. A cutoff of 600 eV with harder PAW files for the light elements moved 20 shifts by a mean 0.01 eV (0.7%). Like atoms' core levels in the perfect cells differ by up to 0.04 eV, and mostly by under 0.01, so a shift of under 0.1 eV means little. Searching 47 defects again, with three times the random moves, found a state that was over 0.1 eV lower at 5 of their 154 stable charges (3%), all in oxides.", "notes": ["Pd's own line isn't given, as this defect is the reference for Pd's other forms in this crystal.", "With one k-point, atoms that should be alike beside a deep defect in silicon can differ in their places and shifts, and the most shifted of them is the one given. This host's narrow gap probably gives it the same error.", "This PAW file for As freezes the shallow 3d shell that holds the hole, which can put its shifts off, above all beside O or F. "], "lines": [{"line": "As 3d", "atom": "As2", "which": "the As whose bonds the defect changes most, or one of several such, which is on or near a site of its own, 2.4 Å from the nearest part of the defect", "neighbours_in_r²SCAN": "1 Ga at 2.42 Å, 1 Pd at 2.44 Å and 2 In at 2.63 Å", "Bader_charge_in_r²SCAN_e": -0.48, "against": "the line of As in the perfect crystal", "note": "With the hole the lowest empty level lies only 0.17 eV in PBEsol above the highest filled one, at this k-point. So some charge may have fallen towards that hole, or another final state may lie close by, and this shift is less sure.", "shift_eV": {"r²SCAN": -0.4, "HSE06": -0.41, "PBEsol": -0.34}, "agreement_between_methods": "The three methods agree on the sign. They span 0.07 eV, or 18% of their mean size.", "parts_in_r²SCAN_eV": {"initial_state": -0.19, "screening": -0.21}, "alignment_and_images_included_in_r²SCAN_eV": -0.15, "reference_sites_in_r²SCAN": [{"neighbours": "2 Ga at 2.48 Å and 2 In at 2.63 Å", "Bader_charge_e": -0.69}]}, {"line": "Ga 2p", "atom": "Ga15", "which": "of the Ga at and around the defect, the one with the largest initial-state shift, which is on or near a site of its own, 4.3 Å from the nearest part of the defect", "neighbours_in_r²SCAN": "4 As at 2.42 to 2.49 Å", "Bader_charge_in_r²SCAN_e": 0.66, "against": "the line of Ga in the perfect crystal", "shift_eV": {"r²SCAN": -0.4, "HSE06": -0.4, "PBEsol": -0.38}, "agreement_between_methods": "The three methods agree on the sign. They span 0.02 eV, or 5% of their mean size.", "parts_in_r²SCAN_eV": {"initial_state": -0.35, "screening": -0.05}, "alignment_and_images_included_in_r²SCAN_eV": -0.15, "reference_sites_in_r²SCAN": [{"neighbours": "4 As at 2.48 Å", "Bader_charge_e": 0.68}]}, {"line": "As 3d", "atom": "As5", "which": "of the As at and around the defect, the one with the largest initial-state shift, which is on or near a site of its own, 2.5 Å from the nearest part of the defect", "neighbours_in_r²SCAN": "1 Ga at 2.42 Å, 1 Pd at 2.47 Å and 2 In at 2.62 Å", "Bader_charge_in_r²SCAN_e": -0.52, "against": "the line of As in the perfect crystal", "shift_eV": {"r²SCAN": -0.51, "HSE06": -0.51, "PBEsol": -0.46}, "agreement_between_methods": "The three methods agree on the sign. They span 0.05 eV, or 10% of their mean size.", "parts_in_r²SCAN_eV": {"initial_state": -0.34, "screening": -0.17}, "alignment_and_images_included_in_r²SCAN_eV": -0.15, "reference_sites_in_r²SCAN": [{"neighbours": "2 Ga at 2.48 Å and 2 In at 2.63 Å", "Bader_charge_e": -0.69}]}], "structure_in_r²SCAN": {"shape": "One Pd lies on a 4-fold site of Ga, with 4 As at 2.44 to 2.47 Å.", "largest_force_eV_per_Å": 0.02, "triplet_above_the_closed_shell_at_this_structure_and_k_point_eV": 0.32, "primitive_cell_Å": ["4.1530 0.0000 0.0000", "0.0000 4.1530 0.0000", "0.0000 0.0000 5.9224"], "supercell_matrix": [[3, -3, 0], [3, 3, 0], [0, 0, 3]], "nearest_image_Å": 17.6}, "run_times": ["r²SCAN relaxation in VASP, with core levels and a triplet's single point (216 atoms): 1,349 s on 16 vCPUs (AMD EPYC).", "r²SCAN relaxation of the perfect cell in VASP, with core levels (216 atoms): 1,506 s on 16 vCPUs (AMD EPYC).", "r²SCAN single point in VASP, and its Bader charges in critic2, 2 runs (216 atoms): 931 to 1,360 s each on 16 vCPUs (Intel Xeon).", "r²SCAN single points without a core hole and with each, in VASP, from a semilocal warm-up, 4 runs (216 atoms): 770 to 1,493 s each on 16 vCPUs (AMD EPYC, Intel Xeon).", "HSE06 single point without a core hole, in VASP, from a semilocal warm-up, 4 runs (216 atoms): 2,935 to 3,696 s each on 16 vCPUs (AMD EPYC, Intel Xeon).", "HSE06 single point with a core hole, in VASP, from a semilocal warm-up, 5 runs (216 atoms): 2,439 to 3,336 s each on 16 vCPUs (AMD EPYC, Intel Xeon).", "PBEsol single points without a core hole and with each, in VASP, from a semilocal warm-up, 4 runs (216 atoms): 559 to 1,880 s each on 16 vCPUs (AMD EPYC, Intel Xeon).", "PBEsol single point without a core hole, in VASP, from a semilocal warm-up (216 atoms): 262 s on 16 vCPUs (AMD EPYC)."]}